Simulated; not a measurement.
{"formula": "LaMn4Sn6", "space_group": "I-42m", "property": "magnetic moments under pressure", "method": {"name": "r²SCAN, from cells of slightly less and more volume with the shape and atoms relaxed, at 0 K", "program": "dft", "known_error": "In our tests of r²SCAN on three strongly magnetic metals, the net moment's fall with pressure was within 12% of the measured one in two of them, but three times too small in YFe₂, and in 29 crystals whose d ln m/d ln V was 1 or more, another meta-GGA found no magnetic order in half, and typically differed by a factor of two in the rest."}, "notes": ["r²SCAN can give V, Cr or Mn moments that are too large, or that the real metal lacks, and may then make it far too soft. In one test, on ten metals in which a third or more of the atoms were of those elements and had at least 1 μB, three bulk moduli were 24 to 43% below the measured ones, and the rest within 18%.", "The values leave out spin–orbit coupling.", "The remaining notes are on the crystal's structure and ground state.", "r²SCAN puts grey tin, the reference for Sn, about 0.1 eV per atom too far below white tin, the metal (against the real difference in Mehl et al., arXiv:2010.07168). So a metal's formation energy can be about 0.1 eV too high for each Sn atom, as our fit to measured intermetallics also finds, with a wide scatter. That changes its energy above the hull only where elemental Sn is a competing phase.", "r²SCAN can give a metal moments that are too large, or that the real one lacks, and can choose the wrong order.", "r²SCAN's large moments on Mn made several metals' volumes over 5% too large in our tests."], "caution": "The crystal's structure or ground state is in some doubt; see the notes after the results.", "structure": {"cell": {"a": 7.106, "c": 9.76}, "sites": [["La", "2a", 0, 0, 0], ["Mn", "8i", 0.1483, 0.1483, 0.4196], ["Sn", "4c", 0, 0.5, 0], ["Sn", "8i", 0.2017, 0.2017, 0.7024]], "relaxed_in": "r²SCAN", "starting_structure": "a guess, made by putting other elements into a known structure and scaling its cell"}, "values": {"log_moment_slope_with_log_volume": 1.26, "hydrostatic_bulk_modulus_GPa": 45.2}, "ground_state": {"method": "r²SCAN", "program": "dft", "energy_above_hull_meV_per_atom": 97, "magnetic_order": "antiferromagnetic"}, "notes_on_the_results": {"notes": ["With 2% less and more volume (steps of 0.02 in ln V), and the shape and atoms relaxed, in the same magnetic order, the pressure changes by +0.95 and −0.85 GPa, which is a bulk modulus of 45.2 GPa. Each 1% of volume changes a by 0.37% and c by 0.27%.", "The integral of the spin density's size, which is 1.44 μB per atom, changes by −2.59% when squeezed and by +2.44% when stretched, so d ln m/d ln V is 1.26.", "The remaining notes are on the crystal's structure and ground state.", "In its magnetic order, a distortion strains the crystal by up to 0.4% and shifts atoms by up to 0.02 Å, which is averaged out in the structure that is given."]}, "run_times": {"this_property": ["r²SCAN relaxation in a fixed cell, 6 runs (22 atoms, 192 k-points, spin-polarised): from 88 s (3 steps) to 6.9 min (5 steps) on 16 vCPUs, summing to 21 min."]}}